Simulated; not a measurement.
{"series": "Sn through openings in monolayer 1H-WSe₂", "what_changes": "the opening", "about": "These values are gathered from the members' own records, and the series may have further members that aren't given here. A pair of members is compared in the methods that have both. The methods disagree on it if two put it in opposite orders, each by more than any stated margin, and it's otherwise too close to tell if one is within that margin. Signs are counted likewise. A percentage is null where the mean size is within the margin. Agreement between methods doesn't show that they're right.", "quantities": [{"quantity": "the barrier for one neutral atom to pass through, from where it lands on the upper face (0 where it falls into the opening; a low one can hide a deep trap, as it leaves out the energy to get away), in eV", "methods_and_checks": ["Plane-wave PAW DFT in our DFT code, on a neutral, free-standing sheet. r²SCAN+rVV10 (in TaS₂ and NbS₂, rev-vdW-DF2) relaxed the minima and paths, which the learned potential PET-MAD-S 1.6 proposed, and the other functionals are single points at its structures. The barriers are unchecked, as we found no measured one for a metal's passage through a known opening. Against related measurements, mostly on supported sheets or bulk crystals, r²SCAN+rVV10 missed two of our marks. Taking a top under the free atom's energy plus 0.3 eV as passable, it gave 4 of 5 reported outcomes (3 of them inferred with DFT's help), but not the only one that was blocked, Au at bilayer silica. For K on graphene it gave a binding 46% (0.46 eV) stronger, and a height just over 7% lower, than those on graphite, against marks of 25% and 7%. It met our marks on 6 bond lengths in graphene's holes (1.2% off on average; 4 are EXAFS fits of N-doped carbon powders) and on adatoms' sites and magnetism (5 of 6 right, but not Co's site). The search can miss a lower path or minimum. A second one, with other random starts and twice the effort, moved 5 of 58 random cases' barriers by over 0.1 eV: one down by 0.4 eV (53%), and four up by 8 to 14%. Another learned potential led DFT to a barrier over 0.1 eV lower in 2 of 27 (by 4 to 5%), and to such a deeper minimum in 1 of 28 (by 7% of its binding). Cells about twice as large moved 10 barriers by 0.05 eV on average (1.5% of their mean, but 45% of the smallest), and their binding energies by up to 7%, though the cases that depend most on the k-mesh weren't among them. In 4 cases VASP, on the same structures, differed by up to 0.02 eV in the barrier (at most 8%) and up to 0.13 eV in the binding energy (29% of that one)."], "members": [{"member": "O in place of one Se of the upper face", "note": "In r²SCAN+rVV10 the cell's moment is 2 μB at the upper landing and 0 at the top, so the barrier assumes that the spin changes freely on the way.", "r²SCAN+rVV10": 4.96, "HSE06+rVV10": 4.6, "rev-vdW-DF2": 5.01, "RPBE": 5.23}, {"member": "no defect", "note": "In r²SCAN+rVV10 the cell's moment is 2 μB at the upper landing and 0 at the top, so the barrier assumes that the spin changes freely on the way.", "r²SCAN+rVV10": 4.93, "HSE06+rVV10": 4.57, "rev-vdW-DF2": 4.92, "RPBE": 5.37}, {"member": "one Se vacancy in the upper face", "note": "In r²SCAN+rVV10 the cell's moment is 2 μB at the upper landing and 0 at the top, so the barrier assumes that the spin changes freely on the way.", "r²SCAN+rVV10": 6.36, "HSE06+rVV10": 6.39, "rev-vdW-DF2": 6.24, "RPBE": 6.29}, {"member": "one W vacancy", "note": "A trap lies on the path, out of which the atom has to climb about 2.2 eV in r²SCAN+rVV10, more than the barrier from above. On the way from below the atom meets a trap, out of which it has to climb about 2.2 eV in r²SCAN+rVV10, more than the barrier from that side. In r²SCAN+rVV10 the cell's moment is 0 μB at the upper landing and 2 at the top, so the barrier assumes that the spin changes freely on the way. In r²SCAN+rVV10 the opening holds the atom 3.8 eV more tightly than the perfect sheet does, so getting away costs more than passing.", "r²SCAN+rVV10": 0.84, "HSE06+rVV10": 0.65, "rev-vdW-DF2": 0.83, "RPBE": 0.96}, {"member": "two Se vacancies, one in each face and as close as they can be", "r²SCAN+rVV10": 2.95, "HSE06+rVV10": 2.8, "rev-vdW-DF2": 3.08, "RPBE": 3.29}, {"member": "two neighbouring Se vacancies in the upper face", "r²SCAN+rVV10": 5.01, "HSE06+rVV10": 5.33, "rev-vdW-DF2": 5.0, "RPBE": 4.8}, {"member": "a vacancy of one W and three of its Se neighbours (cut from the upper face)", "note": "In r²SCAN+rVV10 the cell's moment is 2 μB at the upper landing and 0 at the top, so the barrier assumes that the spin changes freely on the way. In r²SCAN+rVV10 the opening holds the atom 2.2 eV more tightly than the perfect sheet does, so getting away costs more than passing.", "r²SCAN+rVV10": 0.52, "HSE06+rVV10": 0.45, "rev-vdW-DF2": 0.57, "RPBE": 0.55}, {"member": "two neighbouring empty Se columns", "note": "In r²SCAN+rVV10 the opening holds the atom 2.7 eV more tightly than the perfect sheet does, so getting away costs more than passing.", "r²SCAN+rVV10": 1.61, "HSE06+rVV10": 1.33, "rev-vdW-DF2": 1.62, "RPBE": 1.87}, {"member": "a vacancy of one W and all its six Se neighbours", "note": "From above the atom relaxes as far as it does from below, so no barrier was found on the way in. What holds it back is the depth of its minimum. In r²SCAN+rVV10 the opening holds the atom 6.0 eV more tightly than the perfect sheet does, so getting away costs more than passing. ", "r²SCAN+rVV10": 0.0}], "agreement": {"margin": 0.1, "all methods": {"on_each_member's_sign": {"agree": 8, "disagree": 0}, "on_each_pair's_order": {"agree": 25, "disagree": 2, "too_close_to_tell": 1}}, "HSE06+rVV10 against r²SCAN+rVV10": {"on_each_member's_sign": {"agree": 8, "disagree": 0}, "on_each_pair's_order": {"agree": 25, "disagree": 0, "too_close_to_tell": 3}, "mean_difference": -0.133, "mean_absolute_difference_as_percent_of_the_mean_size": 6.5, "mean_absolute_difference_in_changes_between_members_as_percent_of_their_mean_size": 10.0}, "rev-vdW-DF2 against r²SCAN+rVV10": {"on_each_member's_sign": {"agree": 8, "disagree": 0}, "on_each_pair's_order": {"agree": 25, "disagree": 0, "too_close_to_tell": 3}, "mean_difference": 0.0112, "mean_absolute_difference_as_percent_of_the_mean_size": 1.4, "mean_absolute_difference_in_changes_between_members_as_percent_of_their_mean_size": 3.1}, "RPBE against r²SCAN+rVV10": {"on_each_member's_sign": {"agree": 8, "disagree": 0}, "on_each_pair's_order": {"agree": 25, "disagree": 0, "too_close_to_tell": 3}, "mean_difference": 0.148, "mean_absolute_difference_as_percent_of_the_mean_size": 6.4, "mean_absolute_difference_in_changes_between_members_as_percent_of_their_mean_size": 10.1}}}, {"quantity": "the atom's binding energy in the deepest minimum that was found at the opening with the sheet's atoms in their places, from the free atom (positive where it binds), in eV", "methods_and_checks": ["Plane-wave PAW DFT in our DFT code, on a neutral, free-standing sheet. r²SCAN+rVV10 (in TaS₂ and NbS₂, rev-vdW-DF2) relaxed the minima and paths, which the learned potential PET-MAD-S 1.6 proposed, and the other functionals are single points at its structures. The barriers are unchecked, as we found no measured one for a metal's passage through a known opening. Against related measurements, mostly on supported sheets or bulk crystals, r²SCAN+rVV10 missed two of our marks. Taking a top under the free atom's energy plus 0.3 eV as passable, it gave 4 of 5 reported outcomes (3 of them inferred with DFT's help), but not the only one that was blocked, Au at bilayer silica. For K on graphene it gave a binding 46% (0.46 eV) stronger, and a height just over 7% lower, than those on graphite, against marks of 25% and 7%. It met our marks on 6 bond lengths in graphene's holes (1.2% off on average; 4 are EXAFS fits of N-doped carbon powders) and on adatoms' sites and magnetism (5 of 6 right, but not Co's site). The search can miss a lower path or minimum. A second one, with other random starts and twice the effort, moved 5 of 58 random cases' barriers by over 0.1 eV: one down by 0.4 eV (53%), and four up by 8 to 14%. Another learned potential led DFT to a barrier over 0.1 eV lower in 2 of 27 (by 4 to 5%), and to such a deeper minimum in 1 of 28 (by 7% of its binding). Cells about twice as large moved 10 barriers by 0.05 eV on average (1.5% of their mean, but 45% of the smallest), and their binding energies by up to 7%, though the cases that depend most on the k-mesh weren't among them. In 4 cases VASP, on the same structures, differed by up to 0.02 eV in the barrier (at most 8%) and up to 0.13 eV in the binding energy (29% of that one)."], "members": [{"member": "O in place of one Se of the upper face", "r²SCAN+rVV10": 1.15, "HSE06+rVV10": 1.16, "rev-vdW-DF2": 1.16, "RPBE": 0.39}, {"member": "no defect", "r²SCAN+rVV10": 0.98, "HSE06+rVV10": 0.98, "rev-vdW-DF2": 0.97, "RPBE": 0.46}, {"member": "one Se vacancy in the upper face", "r²SCAN+rVV10": 3.22, "HSE06+rVV10": 3.55, "rev-vdW-DF2": 3.08, "RPBE": 2.24}, {"member": "one W vacancy", "r²SCAN+rVV10": 4.82, "HSE06+rVV10": 5.59, "rev-vdW-DF2": 4.29, "RPBE": 3.43}, {"member": "two Se vacancies, one in each face and as close as they can be", "r²SCAN+rVV10": 2.86, "HSE06+rVV10": 3.16, "rev-vdW-DF2": 2.83, "RPBE": 1.99}, {"member": "two neighbouring Se vacancies in the upper face", "r²SCAN+rVV10": 3.28, "HSE06+rVV10": 3.59, "rev-vdW-DF2": 3.23, "RPBE": 2.36}, {"member": "a vacancy of one W and three of its Se neighbours (cut from the upper face)", "r²SCAN+rVV10": 3.16, "HSE06+rVV10": 3.46, "rev-vdW-DF2": 3.13, "RPBE": 2.42}, {"member": "two neighbouring empty Se columns", "r²SCAN+rVV10": 3.68, "HSE06+rVV10": 3.97, "rev-vdW-DF2": 3.44, "RPBE": 2.61}, {"member": "a vacancy of one W and all its six Se neighbours", "r²SCAN+rVV10": 7.03, "HSE06+rVV10": 7.32, "rev-vdW-DF2": 6.78, "RPBE": 6.08}], "agreement": {"margin": 0.1, "all methods": {"on_each_member's_sign": {"agree": 9, "disagree": 0}, "on_each_pair's_order": {"agree": 32, "disagree": 0, "too_close_to_tell": 4}}, "HSE06+rVV10 against r²SCAN+rVV10": {"on_each_member's_sign": {"agree": 9, "disagree": 0}, "on_each_pair's_order": {"agree": 34, "disagree": 0, "too_close_to_tell": 2}, "mean_difference": 0.289, "mean_absolute_difference_as_percent_of_the_mean_size": 8.6, "mean_absolute_difference_in_changes_between_members_as_percent_of_their_mean_size": 11.1}, "rev-vdW-DF2 against r²SCAN+rVV10": {"on_each_member's_sign": {"agree": 9, "disagree": 0}, "on_each_pair's_order": {"agree": 33, "disagree": 0, "too_close_to_tell": 3}, "mean_difference": -0.141, "mean_absolute_difference_as_percent_of_the_mean_size": 4.3, "mean_absolute_difference_in_changes_between_members_as_percent_of_their_mean_size": 9.2}, "RPBE against r²SCAN+rVV10": {"on_each_member's_sign": {"agree": 9, "disagree": 0}, "on_each_pair's_order": {"agree": 32, "disagree": 0, "too_close_to_tell": 4}, "mean_difference": -0.911, "mean_absolute_difference_as_percent_of_the_mean_size": 27.2, "mean_absolute_difference_in_changes_between_members_as_percent_of_their_mean_size": 13.5}}}]}